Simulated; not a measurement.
{"formula": "La2Mo2O7", "space_group": "Pnnm", "property": "surface energy and work function", "of": {"face": "(0 1 0)", "termination": "O, with La at 0.50 Å, O at 0.99 Å and MoO at 1.84 Å beneath it as cut"}, "method": {"name": "r²SCAN on a slab", "program": "dft", "known_error": "In our r²SCAN tests on four faces of Fe and Ni, work functions were 0.25 to 1.0 eV too low, and Fe's mean surface energy matched measurement; other magnets' are untested."}, "notes": ["The slab was started in the crystal's magnetic order, and no other was tried at the face.", "The surface stress is rough: in our test on one face of a metal, it went from 0.8 to 1.9 N/m with the mesh and the thickness.", "The cut breaks 17.1 La–O (2.32 to 3.04 Å) bonds per nm², for the two new faces together.", "The slab's atoms weren't shaken in DFT, so any distortion that orders the orbitals at the face may have been missed. In our tests with a U on six faces whose ions have a choice of orbitals, shaking lowered two surface energies, by 12 and 23%.", "The slab is bare and stoichiometric. A learned potential (PET-OMat) chose its cut and starting positions, from which r²SCAN relaxed it. A reconstruction may have been missed, and no other thickness was tried.", "The remaining notes are on the crystal's structure and ground state.", "Without a U, r²SCAN can turn an insulating oxide or halide with moments into a metal.", "r²SCAN can give a metal moments that are too large, or that the real one lacks, and can choose the wrong order."], "caution": "Some of these results are doubtful; see the notes after them.", "structure": {"cell": {"a": 6.026, "b": 12.251, "c": 3.891}, "sites": [["La", "4g", 0.4087, 0.3425, 0], ["Mo", "4g", 0.3188, 0.0472, 0], ["O", "2a", 0, 0, 0], ["O", "4g", 0.1599, 0.1982, 0], ["O", "4g", 0.2051, 0.5482, 0], ["O", "4g", 0.3755, 0.8823, 0]], "relaxed_in": "r²SCAN", "starting_structure": "a measured one from the Crystallography Open Database", "slab": {"atoms": 22, "thickness_A": 12.3, "surface_cell": {"a": 3.89, "b": 6.03, "gamma": 90.0}}}, "values": {"surface_energy_J_per_m2": 0.98, "work_function_eV": 3.06, "tensile_surface_stress_averaged_over_directions_N_per_m": 1.0, "outer_atoms_move_out_from_slab_middle_A": {"O": -0.03}}, "ground_state": {"method": "r²SCAN", "program": "dft", "energy_above_hull_meV_per_atom": 9, "magnetic_order": "antiferromagnetic"}, "notes_on_the_results": {"notes": ["In r²SCAN+U (U = 2.7 eV on Mo) the crystal has a gap of 1.20 eV. Here it's relaxed and cut without the U, since our slabs can't be started from the orbitals that it fills with one. The slab's d or f electrons may still have settled in other orbitals than the crystal's, which isn't checked directly.", "The remaining notes are on the crystal's structure and ground state.", "Learned potentials relaxed some other structures of this formula and put them higher, and DFT didn't calculate them, so one may still be lower."]}, "run_times": {"this_property": ["The learned potential PET-OMat, first guess at the structure, which DFT may not use (22 atoms): 7 s on 4 vCPUs (AMD EPYC).", "The learned potential PET-OMat, screening and relaxations of candidate slabs, 3 runs (at most 96 atoms): from 66 s (1 face) to 6.8 min (13 faces) on 16 vCPUs (AMD EPYC), summing to 11 min.", "r²SCAN relaxation in a fixed cell, 2 runs (spin-polarised, cell with vacuum): 4.8 min (22 atoms, 60 k-points, 8 steps) and 36 min (66 atoms, 18 k-points, 10 steps) on 16 vCPUs (AMD EPYC).", "r²SCAN relaxation in a fixed cell, 2 runs (44 atoms, 30 k-points, spin-polarised, cell with vacuum): 49 min (14 steps) and 2.7 h (23 steps) on 32 vCPUs.", "r²SCAN single point, 7 runs (spin-polarised): from 79 s (22 atoms, 126 k-points, cell with vacuum) to 16 min (44 atoms, 70 k-points, cell with vacuum) on 16 vCPUs, summing to 50 min.", "r²SCAN relaxation in a fixed cell, with its SCF unconverged, 2 runs (44 atoms, 30 k-points, spin-polarised, cell with vacuum): 11 min and 27 min (4 steps) on 16 vCPUs (AMD EPYC).", "r²SCAN single point with band energies (66 atoms, 45 k-points, bands at 14 k-points, spin-polarised, cell with vacuum): 22 min on 16 vCPUs (AMD EPYC).", "Together these used 156 vCPU-hours.", "These runs were for 4 cuts of its faces together."]}}